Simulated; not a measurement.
{"formula": "CuAl", "space_group": "C2/m", "property": "core-level shift in X-ray photoemission", "of": {"line": "Cu 2p", "reference": "copper, in space group 225"}, "method": {"name": "r²SCAN without spin–orbit coupling, with a core electron lifted to the Fermi level on one atom in a supercell of 40 atoms, and the valence electrons relaxed (ΔSCF). Our own script subtracts the reference crystal's result", "program": "VASP 6.6.1", "known_error": "In our tests on 43 lines of metals it missed the measured shifts by 0.3 eV on average, and Pd's and Pt's in intermetallics were about 0.6 too high."}, "notes": ["The sites of Cu are numbered as the structure lists them, and a value without a site is the mean over its atoms.", "A positive shift is a higher binding energy than the reference's. The initial-state part is from the level's depth in the ground state, and the screening part is positive where the hole is screened less well than in the reference. Satellites, vibrations and surfaces are left out.", "The level's depth is from the crystal's own cell, and the screening part from two runs of the supercell with the same settings, with the hole and without. There the hole's atom is a species of its own, and the others may have softer PAW files.", "The reference was calculated at its measured structure."], "values": {"binding_energy_from_the_fermi_level_eV": 934.04, "binding_energy_shift_eV": 1.34, "initial_state_part_eV": 1.4, "screening_part_eV": -0.07, "binding_energy_from_the_fermi_level_by_site_eV": {"Cu1": 933.94, "Cu2": 934.0, "Cu3": 934.11}, "binding_energy_shift_by_site_eV": {"Cu1": 1.24, "Cu2": 1.3, "Cu3": 1.41}, "initial_state_part_by_site_eV": {"Cu1": 1.3, "Cu2": 1.35, "Cu3": 1.5}, "screening_part_by_site_eV": {"Cu1": -0.06, "Cu2": -0.05, "Cu3": -0.09}, "counted_from": "the Fermi level", "reference_counted_from": "the Fermi level"}, "structure": {"cell": {"a": 11.989, "b": 4.064, "c": 6.859, "beta": 124.98}, "sites": [["Cu", "2a", 0, 0, 0], ["Cu", "4i", 0.1087, 0, 0.4454], ["Cu", "4i", 0.2579, 0, 0.2754], ["Al", "2d", 0, 0.5, 0.5], ["Al", "4i", 0.1558, 0, 0.85], ["Al", "4i", 0.3773, 0, 0.7591]], "relaxed_in": "r²SCAN", "starting_structure": "a measured one from the Crystallography Open Database"}, "ground_state": {"method": "r²SCAN", "program": "our DFT code", "energy_above_hull_meV_per_atom": 0, "magnetic_order": "none"}, "run_times": {"this_property": ["VASP, r²SCAN ground state with its core levels, 2 runs: 18 s (1 atom, 26×26×26 k-mesh) and 2.2 min (10 atoms, 672 k-points) on 16 vCPUs.", "VASP, r²SCAN ΔSCF core-level binding energy from a ground state and a core-hole run, 4 runs: from 3.9 min (27 atoms, 4×4×4 k-mesh) to 7.2 min (40 atoms, 48 k-points) on 16 vCPUs, summing to 24 min.", "Together these used 7.0 vCPU-hours.", "Its runs, timed or not, include those on its reference."]}}